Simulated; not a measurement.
{"material": "Ca5Au4", "space_group": "P2_1/c (14)", "method": "Plane-wave PAW DFT in our DFT code, on a perfect, fully ordered crystal, which may really be disordered, or stable only at another pressure or temperature. The main method, r²SCAN, relaxed it at 0 K within its space group, and searched its primitive cell for a lower electronic or magnetic state. Its Fermi surface is in r²SCAN, PBEsol, LAK (the meta-GGA of Lebeda, Aschebrock and Kümmel), HSE06 and r²SCAN with spin–orbit coupling, all from that structure and any moments, with no further search. Spin–orbit coupling is left out unless it's named. The interpolated bands were cut into sheets at a row of energies, for a thermal mean at 295 K, and Chambers's formula was summed over the electrons' semiclassical orbits on them, without magnetic breakdown. Except in any section on phonons, the scattering isn't calculated. Every state is assumed to have either the same mean free path λ or the same relaxation time, whose size then cancels from the weak-field Hall coefficient. In r²SCAN, PBEsol, LAK, HSE06 and r²SCAN with spin–orbit coupling the sheets are the program's coarser ones, since the run with the usual ones failed. The Hall tensors for assumed scattering in r²SCAN, PBEsol, LAK, HSE06 and r²SCAN with spin–orbit coupling, at 295 K, and any bands' parts of them, come instead from further runs, in which our own code summed the weak-field limit of Chambers's formula over the sheets' triangles, with no orbits. Those sheets were cut at the usual accuracy.", "definitions": "The Hall tensor R is that of E = (R B) × J, and is negative for electrons. Its mean is a third of its trace. The Hall density is 1/|eR|, from that mean, and counts the carriers only for a single round pocket. ρλ is the resistivity times an equal path, and its mean is that of the mean conductivity. The Hall mobility is the size of the mean R over the mean resistivity, so in an anisotropic metal it mixes directions. It's left out where the anisotropy is extreme, or puts it above the mobility for every choice of axes. The ballistic conductance is per area of the named plane. x lies along a, y in the plane of a and b, and z at right angles to both.", "tests": "Our tests, as shares of a Hall tensor's largest component (or of 0.5e-10 m³/C, if that is more), for assumed scattering: in the main method, finer meshes and sheets moved about 4,000 metals' tensors at 0 K by a median 0.3%, about one in 100 by over 10%, and the worst by 56%. Our own sum over the triangles stands in for the orbits where the usual sheets failed, where ρλ differs over tenfold between directions, or where the tensors at 0 and 295 K lie very far apart. In PBEsol, VASP with BoltzTraP2 repeated 131 cells of up to 8 atoms within a median 2.5% for equal paths and 5% for equal times, though a tenth were over about 20% off, and the worst 73%. The finer settings moved the mean transverse magnetoresistance at 100 T nm by a median 0.3% of itself and up to 20%, where it's over 0.001%. HSE06's k-mesh is twice as coarse as the others', and neither it nor the phonons' meshes were tested.", "lab_check": "Our Hall coefficients missed their lab check, which was fixed beforehand for equal paths. In 15 nonmagnetic compounds at room temperature, two of them silicides and none an aluminide, the main method's differed from the measured ones by a median 59%, with one sign wrong, and 5 of 14 elements' signs were wrong too. For equal times the compounds' differed by 57%, with no sign wrong. With the phonons' own scattering they differed by 39%, with no sign wrong, in the 14 that gave a value. Most of the measurements are of films or were read off figures, and three doubtful ones were left out. Other studies of three of our worst misses, which we looked for only afterwards, differ from those used by up to tenfold and lie nearer to ours, so these figures may overstate our errors up to twofold.", "series": ["The Au–Ca system: Hall coefficients"], "doubts": ["Some of these results are doubtful; see the notes after them."], "with_the_phonons'_scattering": "Its phonons weren't calculated, so its stability is unchecked too.", "Hall_coefficient_at_295_K_for_assumed_scattering_1e-10_m3_C": {"r²SCAN": {"equal_mean_free_paths": {"xx": -1.59, "xz": -1.61, "yy": -1.23, "zx": -1.62, "zz": -3.77, "mean": -2.2}, "equal_relaxation_times": {"xx": -1.6, "xz": -0.917, "yy": -3.26, "zx": -1.04, "zz": -4.42, "mean": -3.09}}, "PBEsol": {"equal_mean_free_paths": {"xx": -2.88, "xz": -2.06, "yy": -3.27, "zx": -1.82, "zz": -3.41, "mean": -3.19}, "equal_relaxation_times": {"xx": -2.62, "xz": -1.23, "yy": -5.12, "zx": -1.14, "zz": -4.3, "mean": -4.01}}, "LAK": {"equal_mean_free_paths": {"xx": -1.98, "xz": -1.61, "yy": -1.37, "zx": -1.52, "zz": -3.02, "mean": -2.12}, "equal_relaxation_times": {"xx": -1.85, "xz": -0.834, "yy": -3.48, "zx": -0.862, "zz": -4.02, "mean": -3.12}}, "HSE06": {"equal_mean_free_paths": {"xx": -0.643, "xz": -1.46, "yy": 0.77, "zx": -1.58, "zz": -3.27, "mean": -1.05}, "equal_relaxation_times": {"xx": -1.03, "xz": -1.12, "yy": -1.88, "zx": -1.31, "zz": -4.32, "mean": -2.41}}, "r²SCAN with spin–orbit coupling": {"equal_mean_free_paths": {"xx": 1.17, "xz": -2.94, "yy": -0.653, "zx": -2.48, "zz": 1.48, "mean": 0.668}, "equal_relaxation_times": {"xx": -3.11, "xz": -2.13, "yy": -3.09, "zx": -1.74, "zz": -2.8, "mean": -3.0}}}, "its_mean_for_equal_paths": {"sign": "The methods disagree on its sign.", "range_across_methods_1e-10_m3_C": 3.86, "as_percent_of_their_mean_size": 210.0, "equal_times_give_the_opposite_sign_in": ["r²SCAN with spin–orbit coupling"]}, "from_that_mean": {"r²SCAN": {"sign": "as of electrons", "Hall_density_1e22_per_cm3": 2.84, "Hall_density_per_atom": 0.744, "Hall_mobility_for_each_nm_of_path_cm2_V_s": 0.85}, "PBEsol": {"sign": "as of electrons", "Hall_density_1e22_per_cm3": 1.96, "Hall_density_per_atom": 0.512, "Hall_mobility_for_each_nm_of_path_cm2_V_s": 1.23}, "LAK": {"sign": "as of electrons", "Hall_density_1e22_per_cm3": 2.94, "Hall_density_per_atom": 0.77, "Hall_mobility_for_each_nm_of_path_cm2_V_s": 0.822}, "HSE06": {"sign": "as of electrons", "Hall_density_1e22_per_cm3": 5.97, "Hall_density_per_atom": 1.56, "Hall_mobility_for_each_nm_of_path_cm2_V_s": 0.426}}, "by_band_in_r²SCAN_for_equal_paths": {"about": "The bands near the Fermi level, upwards in energy, but for those with next to no part. Two that a screw axis sticks together on a face of the zone count as one.", "bands": [{"percent_of_the_conductivity": 0.4, "part_of_the_mean_Hall_coefficient_1e-10_m3_C": 0.341}, {"percent_of_the_conductivity": 42.7, "part_of_the_mean_Hall_coefficient_1e-10_m3_C": 7.4}, {"percent_of_the_conductivity": 56.8, "part_of_the_mean_Hall_coefficient_1e-10_m3_C": -9.9}, {"percent_of_the_conductivity": 0.0, "part_of_the_mean_Hall_coefficient_1e-10_m3_C": -0.038}]}, "magnetoresistance": {"about": "The rise of the resistivity in a field, in % and to no finer than 0.001, for equal paths. It depends only on the field times the path. A mean is over fields and currents along x, y and z. These values have no lab check.", "transverse_mean": {"r²SCAN": {"100 T nm": 4.9, "1000 T nm": 94.0}, "PBEsol": {"100 T nm": 5.0, "1000 T nm": 97.0}, "LAK": {"100 T nm": 4.7, "1000 T nm": 92.0}, "HSE06": {"100 T nm": 5.1, "1000 T nm": 96.0}, "r²SCAN with spin–orbit coupling": {"100 T nm": 3.7, "1000 T nm": 79.0}}, "longitudinal_mean": {"r²SCAN": {"100 T nm": 3.0, "1000 T nm": 39.0}, "PBEsol": {"100 T nm": 3.0, "1000 T nm": 38.0}, "LAK": {"100 T nm": 2.9, "1000 T nm": 38.0}, "HSE06": {"100 T nm": 3.1, "1000 T nm": 40.0}, "r²SCAN with spin–orbit coupling": {"100 T nm": 1.8, "1000 T nm": 26.0}}, "in_r²SCAN_at_100_T_nm": {"field along x": {"current along x": 2.9, "current along y": 4.1, "current along z": 4.8}, "field along y": {"current along x": 4.8, "current along y": 2.4, "current along z": 5.5}, "field along z": {"current along x": 5.2, "current along y": 5.0, "current along z": 3.6}}}, "Fermi_surface": {"r²SCAN": {"rho_lambda_1e-16_ohm_m2": {"xx": 26.1, "xz": 2.43, "yy": 23.3, "zx": 2.43, "zz": 29.2, "mean": 25.8}, "mean_speed_1e5_m_s": 4.33, "ballistic_conductance_1e15_S_m2": {"(001)": 0.278, "(100)": 0.276, "(010)": 0.304, "(110)": 0.296, "(101)": 0.262, "(011)": 0.288, "(111)": 0.272}}, "PBEsol": {"rho_lambda_1e-16_ohm_m2": {"xx": 25.7, "xz": 1.75, "yy": 23.1, "zx": 1.75, "zz": 29.6, "mean": 25.8}, "mean_speed_1e5_m_s": 4.16, "ballistic_conductance_1e15_S_m2": {"(001)": 0.275, "(100)": 0.28, "(010)": 0.306, "(110)": 0.299, "(101)": 0.264, "(011)": 0.287, "(111)": 0.275}}, "LAK": {"rho_lambda_1e-16_ohm_m2": {"xx": 25.9, "xz": 1.83, "yy": 23.6, "zx": 1.83, "zz": 28.6, "mean": 25.8}, "mean_speed_1e5_m_s": 4.38, "ballistic_conductance_1e15_S_m2": {"(001)": 0.282, "(100)": 0.279, "(010)": 0.301, "(110)": 0.298, "(101)": 0.266, "(011)": 0.289, "(111)": 0.276}}, "HSE06": {"rho_lambda_1e-16_ohm_m2": {"xx": 25.0, "xz": 2.45, "yy": 22.4, "zx": 2.45, "zz": 27.0, "mean": 24.5}, "mean_speed_1e5_m_s": 5.18, "ballistic_conductance_1e15_S_m2": {"(001)": 0.297, "(100)": 0.291, "(010)": 0.319, "(110)": 0.309, "(101)": 0.277, "(011)": 0.305, "(111)": 0.286}}, "r²SCAN with spin–orbit coupling": {"rho_lambda_1e-16_ohm_m2": {"xx": 33.9, "xz": 5.52, "yy": 28.8, "zx": 5.52, "zz": 39.4, "mean": 33.0}, "mean_speed_1e5_m_s": 3.38, "ballistic_conductance_1e15_S_m2": {"(001)": 0.212, "(100)": 0.214, "(010)": 0.242, "(110)": 0.231, "(101)": 0.192, "(011)": 0.226, "(111)": 0.205}}}, "at_0_K": {"Hall_coefficient_1e-10_m3_C": {"r²SCAN": {"equal_mean_free_paths": {"xx": -2.39, "xz": -1.37, "yy": -4.86, "zx": -1.63, "zz": -6.75, "mean": -4.67}, "equal_relaxation_times": {"xx": -1.96, "xz": -0.583, "yy": -4.42, "zx": -0.851, "zz": -5.56, "mean": -3.98}}}, "largest_change_of_a_component_with_finer_meshes_and_sheets_in_r²SCAN": {"equal_mean_free_paths": {"1e-10_m3_C": 0.071, "percent_of_the_largest_component": 1.1}, "equal_relaxation_times": {"1e-10_m3_C": 0.01, "percent_of_the_largest_component": 0.2}}}, "copper_calculated_likewise": {"Hall_coefficient_at_295_K_1e-10_m3_C": {"with_the_phonons'_scattering": {"r²SCAN": -0.399, "PBEsol": -0.389, "RPBE": -0.477}, "equal_mean_free_paths": {"r²SCAN": -0.357, "PBEsol": -0.358, "LAK": -0.35, "HSE06": -0.375}, "equal_relaxation_times": {"r²SCAN": -0.452, "PBEsol": -0.453, "LAK": -0.444, "HSE06": -0.472}}, "transverse_magnetoresistance_at_100_T_nm_percent": {"r²SCAN": 0.027, "PBEsol": 0.027, "LAK": 0.027, "HSE06": 0.028}}, "structure_in_r²SCAN": {"conventional_cell": {"lengths_A": [8.0349, 8.0448, 7.7203], "angles_deg": [90.0, 109.25, 90.0]}, "primitive_vectors_A": [[8.0349, 0.0, 0.0], [0.0, 8.0448, 0.0], [-2.5459, 0.0, 7.2884]], "fractional_sites": [["Ca", 0.0, 0.0, 0.0], ["Ca", 0.0, 0.5, 0.5], ["Ca", 0.2565, 0.1713, 0.7523], ["Ca", 0.7435, 0.6713, 0.7477], ["Ca", 0.7435, 0.8287, 0.2477], ["Ca", 0.2565, 0.3287, 0.2523], ["Ca", 0.3078, 0.6782, 0.9309], ["Ca", 0.6922, 0.1782, 0.5691], ["Ca", 0.6922, 0.3218, 0.0691], ["Ca", 0.3078, 0.8218, 0.4309], ["Au", 0.0132, 0.631, 0.129], ["Au", 0.9868, 0.131, 0.371], ["Au", 0.9868, 0.369, 0.871], ["Au", 0.0132, 0.869, 0.629], ["Au", 0.4181, 0.032, 0.1426], ["Au", 0.5819, 0.532, 0.3574], ["Au", 0.5819, 0.968, 0.8574], ["Au", 0.4181, 0.468, 0.6426]]}, "notes_on_the_results": {"doubts": ["In HSE06 the program warned of a possible lower state, with a gap or unpaired spins, though true metals can get that warning too. None was searched for.", "In r²SCAN its bands' parts of the mean Hall coefficient for equal paths nearly cancel, so unequal scattering could change even its sign.", "In r²SCAN with spin–orbit coupling the Hall tensor's terms change sharply with energy, which our row of energies may not resolve, so at 295 K it may be 10% off or more."]}, "run_times": ["r²SCAN relaxation of the crystal, with a search for lower electronic states, in our DFT code (18 atoms): 482 s on 32 vCPUs (AMD EPYC).", "r²SCAN Fermi sheets at 295 K, with their orbits in a magnetic field, in our DFT code, in which at least one calculation stopped for want of memory: 290 s on 16 vCPUs (AMD EPYC).", "r²SCAN Fermi sheets at 295 K, with their orbits in a magnetic field, in our DFT code (18 atoms): 158 s on 16 vCPUs (Intel Xeon).", "r²SCAN Fermi sheets at 0 K, with their orbits in a magnetic field, in our DFT code, 2 runs (18 atoms): 244 to 472 s each on 16 vCPUs (Intel Xeon).", "PBEsol Fermi sheets at 295 K, with their orbits in a magnetic field, in our DFT code, in which at least one calculation stopped for want of memory: 912 s on 16 vCPUs (Intel Xeon).", "PBEsol Fermi sheets at 295 K, with their orbits in a magnetic field, in our DFT code (18 atoms): 168 s on 16 vCPUs (AMD EPYC).", "LAK Fermi sheets at 295 K, with their orbits in a magnetic field, in our DFT code, in which at least one calculation stopped for want of memory: 503 s on 16 vCPUs (Intel Xeon).", "LAK Fermi sheets at 295 K, with their orbits in a magnetic field, in our DFT code (18 atoms): 260 s on 16 vCPUs (Intel Xeon).", "HSE06 Fermi sheets at 295 K, with their orbits in a magnetic field, in our DFT code, in which at least one calculation stopped for want of memory: 596 s on 16 vCPUs (Intel Xeon).", "HSE06 Fermi sheets at 295 K, with their orbits in a magnetic field, in our DFT code (18 atoms): 187 s on 16 vCPUs (Intel Xeon).", "r²SCAN with spin–orbit coupling Fermi sheets at 295 K, with their orbits in a magnetic field, in our DFT code, in which at least one calculation stopped for want of memory: 1,558 s on 16 vCPUs (Intel Xeon).", "r²SCAN with spin–orbit coupling Fermi sheets at 295 K, with their orbits in a magnetic field, in our DFT code (18 atoms): 694 s on 16 vCPUs (Intel Xeon).", "r²SCAN Fermi sheets at 295 K, for the sum over their triangles, in our DFT code (18 atoms): 2,807 s on 16 vCPUs (Intel Xeon).", "PBEsol Fermi sheets at 295 K, for the sum over their triangles, in our DFT code (18 atoms): 993 s on 16 vCPUs (AMD EPYC).", "LAK Fermi sheets at 295 K, for the sum over their triangles, in our DFT code (18 atoms): 2,473 s on 16 vCPUs (Intel Xeon).", "HSE06 Fermi sheets at 295 K, for the sum over their triangles, in our DFT code (18 atoms): 2,112 s on 16 vCPUs (AMD EPYC).", "r²SCAN with spin–orbit coupling Fermi sheets at 295 K, for the sum over their triangles, in our DFT code, in which at least one calculation stopped for want of memory (18 atoms): 412 s on 16 vCPUs (AMD EPYC).", "r²SCAN with spin–orbit coupling Fermi sheets at 295 K, for the sum over their triangles, in our DFT code (18 atoms): 1,402 s on 32 vCPUs (AMD EPYC)."]}